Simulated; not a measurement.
{"formula": "CdSn2Br6", "space_group": "R-3m", "property": "spin–orbit splittings at the band edges", "method": {"name": "r²SCAN with spin–orbit coupling", "program": "dft", "known_error": "In our tests on 11 semiconductors with no atom heavier than tellurium, r²SCAN's split-off energies were typically 5% under the measured ones (in Carrier and Wei, arXiv:cond-mat/0403409), while its gaps are usually too narrow, and its spin splittings have had only one test against measurement (Sakano et al., arXiv:1205.3005)."}, "notes": ["The bands, and so the gap, were made self-consistent with spin–orbit coupling, with no atom moved.", "The crystal has an inversion, which with time reversal keeps every level twofold, so no band's spins are split.", "Coordinates of k are in the reciprocal axes of the conventional cell.", "The remaining notes are on the crystal's structure and ground state.", "The gap of a halide in r²SCAN+rVV10 is typically 25 to 35% too narrow, by our tests."], "values": {"r²SCAN_gap_without_the_coupling_eV": 2.36, "r²SCAN_gap_with_the_coupling_eV": 2.31, "valence_top_at": "near k = (0, 0.08, 0.17)", "conduction_bottom_at": "Γ", "valence_spin_splitting_meV": 0, "valence_spin_splitting_coefficient_α_eV_Å": 0, "conduction_spin_splitting_meV": 0, "conduction_spin_splitting_coefficient_α_eV_Å": 0}, "structure": {"cell": {"a": 4.16, "c": 57.436}, "sites": [["Cd", "3a", 0, 0, 0], ["Sn", "6c", 0, 0, 0.443], ["Br", "6c", 0, 0, 0.0791], ["Br", "6c", 0, 0, 0.1931], ["Br", "6c", 0, 0, 0.3076]], "relaxed_in": "r²SCAN+rVV10", "starting_structure": "a calculated one, made by putting other elements into a structure from the Materials Project or the Crystallography Open Database and relaxing it with the learned potential PET-OMat"}, "ground_state": {"method": "r²SCAN+rVV10", "program": "dft", "energy_above_hull_meV_per_atom": 48, "magnetic_order": "none"}, "notes_on_the_results": {"notes": ["Without the coupling, neither edge is a threefold level that lies clear of the other bands, so no split-off energy is given.", "The remaining notes are on the crystal's structure and ground state.", "Another structure of this formula, one from Alexandria in space group C2/m, lies 37 meV per atom below the crystal."]}, "run_times": {"this_property": ["r²SCAN single point, 2 runs (9 atoms): 7 s (49 k-points) and 7 s (169 k-points) on 4 vCPUs (Intel Xeon 6975P-C).", "r²SCAN single point with band energies, 3 runs (9 atoms, 49 k-points): from 4 s (bands at 11 k-points) to 15 s (bands at 29 k-points) on 4 vCPUs, summing to 27 s.", "r²SCAN+SOC single point with band energies (9 atoms, 49 k-points, with a search for the band edges over many further k-points): 5 s on 16 vCPUs (Intel Xeon).", "Together these used 4.1 vCPU-minutes."]}}